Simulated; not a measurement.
{"formula": "SrAu4As2", "space_group": "P4_2/mnm", "property": "optical response and colour of a metal", "method": {"name": "r²SCAN", "program": "dft", "known_error": "In our tests on 21 metals, its reflectance near 633 nm missed the measured one by 4 percentage points in the median, but by 19 to 28 in copper, TiN and AuAl₂, and in an earlier test by 38 in VN."}, "notes": ["The spectrum is that of independent particles, without local fields or spin–orbit coupling. The free electrons' damping isn't calculated, but taken as 0.1 eV. The transitions between bands are smeared by 0.1 eV, and their lifetimes, which would smooth peaks and dips, are left out.", "A reflectance is a flat surface's at normal incidence, and the colour is that of its mirror reflection in daylight. They and ε are means over polarisations. The film is free-standing and has that mean ε, and the sunlight is AM1.5G. The sphere is far smaller than the wavelength, and a value for a range is a mean over photon energy.", "r²SCAN puts the filled d bands of Au too high, so any transitions from them begin too low, in a true metal by some tenths of an eV.", "The lowest plasmon is taken as the first energy at which ε₁ rises through zero with an ε₂ under 2, or under 5 if that zero is sharp. The strongest peak of energy loss can lie far higher. Over 8 eV ε₁ often grazes zero, so the plasmon can be many eV wide, and another zero could have counted. Its energy hasn't been tested against measurement."], "structure": {"cell": {"a": 8.192, "c": 4.328}, "sites": [["Sr", "2a", 0, 0, 0], ["Au", "8i", 0.1762, 0.5704, 0], ["As", "4f", 0.2722, 0.2722, 0]], "relaxed_in": "r²SCAN", "starting_structure": "a calculated one from the Alexandria database"}, "values": {"unscreened_plasma_energy_of_free_electrons_eV": 3.7, "least_unscreened_plasma_energy_over_polarisations_eV": 3.07, "polarisation_of_plasmon_and_onset": "along c", "lowest_plasmon_eV": 12.11, "interband_onset_eV": null, "reflectance_percent": {"450 nm": 48, "550 nm": 48, "633 nm": 50, "650 nm": 51}, "permittivity_at_633_nm": {"ε1": 1.3, "ε2": 18}, "interband_ε2": {"0.5 eV": 30, "0.75 eV": 21, "1 eV": 20, "1.25 eV": 27, "1.5 eV": 23, "2 eV": 17, "3 eV": 14, "5 eV": 6.1}, "colour_CIELAB": {"L*": 75, "a*": 0, "b*": 0, "C*": 0}, "sunlight_absorbed_by_an_opaque_piece_percent": 47, "daylight_through_a_10_nm_film_percent": 27, "width_of_hyperbolic_range_eV": 0.0, "absorption_of_a_small_sphere_in_water_um2_per_um3": {"400 to 700 nm": 15, "700 to 1350 nm": 5.5}, "mean_interband_ε2_from_800_to_2500_nm": 23}, "ground_state": {"method": "r²SCAN", "program": "dft", "energy_above_hull_meV_per_atom": 106, "magnetic_order": "none"}, "notes_on_the_results": {"notes": ["The free electrons' plasma energy is 3.70 eV (3.1 across c and 4.7 along c). The plasmon is given for light polarised along c, where the crystal conducts best. That polarisation's ε₁ first rises through zero at 1.03 eV, but with an ε₂ of 16 that is too damped to count as a plasmon. The lowest zero that is sharp, or has little loss, is the plasmon at 12.11 eV.", "Up to 8 eV, the mean ε₂ of the transitions between bands has a local peak of 27 at 1.2 eV. For light polarised along c, the ε₂ of the transitions between bands is already over 1 at 0.3 eV, the lowest energy that is looked at, so no onset is given. A clear window, in which it stays under 1 just above the plasmon, is looked for only where the plasmon lies under 5 eV.", "The absorption of a small sphere of it in water has no strong, clear peak between 0.5 and 5 eV, but rises to 72 μm² per μm³ by 5 eV. The sphere's plasmon needs ε₁ near −3.5 and a small ε₂.", "From 6.59 eV to 7.25 eV, ε₁ is negative for one polarisation and positive for another, and that is the widest of several such stretches. But to count as hyperbolic it has to be larger in size than ε₂ in both, and no such range is 0.05 eV wide. Within that stretch it comes nearest at 6.96 eV, where ε is 0.33 + 4.7i across c and −0.59 + 5.1i along c."]}, "run_times": {"this_property": ["r²SCAN single point with independent-particle optics (14 atoms, 216 k-points, 211 bands, k·p interpolation between the k-points): 3.9 min on 4 vCPUs (Intel Xeon)."]}}